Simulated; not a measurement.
{"formula": "C24H28O11S2", "space_group": "C2", "property": "relaxed structure and formation energy", "method": {"name": "r²SCAN+rVV10", "program": "dft", "known_error": "On molecular and organic crystals with hydrogen in our tests, none with a Hubbard U, it put 14 formation energies 0.1 eV per atom below their measured enthalpies, and made volumes 5% too small, on average. Its competing phases and elements may have used any of our builds. Put on one zero, their energies agreed within 0.13 meV per atom in nine of ten, but about one magnetic run in fifty ended in another state."}, "notes": ["The hull is built from a list of measured and predicted phases of these elements, in the same method. Most of those were relaxed by a learned potential and then loosely by DFT, which in a few left the potential's cell as it was.", "The formation energy leaves out zero-point energy, which matters with so much hydrogen.", "The cohesive energy is relative to free atoms, and not to free molecules.", "An organic compound can lie far above the hull and still keep, since its bonds change only over high barriers.", "The groups are judged by their atoms' distances, and leave out bonds to metals.", "A label such as C1 counts that element's sites, in the structure's order.", "The formation energy is relative to graphite, H₂ molecules, O₂ molecules and orthorhombic S₈.", "Our list of phases has no other structure of this formula, so none was compared.", "In a crystal of molecules, the gap in r²SCAN+rVV10 was typically 35 to 45% narrower than by G₀W₀ in our tests."], "values": {"formation_energy_eV_per_atom": -0.354, "energy_above_hull_meV_per_atom": 218, "cohesive_energy_eV_per_atom": 4.78, "band_gap_eV": 4.27, "gap_is_direct": false, "least_direct_gap_eV": 4.33, "density_g_per_cm3": 1.48, "volume_Å3_per_atom": 9.61, "magnetic_order": "none", "covalent_groups_of_non_metals_per_formula_unit": {"C24H28O11S2": 1}, "dimensions_of_bonding": 0, "is_polar": true, "nearest_neighbours_Å": {"C–H": 1.08, "C–O": 1.21, "C–C": 1.39, "O–S": 1.43}, "neighbours": {"C1 and C3": "1 H at 1.09 Å, 1 O at 1.43 to 1.44 Å and 2 C at 1.51 to 1.53 Å", "C2": "2 H at 1.09 Å (109° apart), 1 O at 1.45 Å and 1 C at 1.51 Å (O–C–C 107°)", "C4 and C9": "3 H at 1.09 Å and 1 C at 1.49 Å", "C5": "2 C at 1.39 Å (121° apart) and 1 S at 1.75 Å", "C6": "2 O at 1.21 and 1.35 Å (123° apart) and 1 C at 1.49 Å", "C7, C10, C11 and C12": "1 H at 1.08 Å and 2 C at 1.39 to 1.40 Å (C–C–C 119 to 121°)", "C8": "3 C (2 at 1.40 and 1 at 1.49 Å)", "H1, H2, H3, H4, H5, H6, H7, H8, H9, H10, H11, H12, H13 and H14": "1 C at 1.08 to 1.09 Å", "O1 and O5": "2 C at 1.35 to 1.44 Å (111 to 117° apart)", "O2 and O3": "1 S at 1.43 to 1.44 Å", "O4": "1 C at 1.45 Å and 1 S at 1.59 Å (C–O–S 116°)", "O6": "1 C at 1.21 Å", "S": "3 O (1 at 1.43, 1 at 1.44 and 1 at 1.59 Å) and 1 C at 1.75 Å"}, "lowest_mixture_of_other_formulas": [{"formula": "H2O", "space_group": "R-3", "share_of_atoms": 0.508, "formation_energy_eV_per_atom": -1.067, "structure_is_from": "the Materials Project"}, {"formula": "C", "share_of_atoms": 0.346}, {"formula": "CH4", "space_group": "I-43m", "share_of_atoms": 0.115, "formation_energy_eV_per_atom": -0.258, "structure_is_from": "the Materials Project"}, {"formula": "S", "share_of_atoms": 0.031}], "energy_above_that_mixture_meV_per_atom": 218}, "structure": {"cell": {"a": 15.325, "b": 5.551, "c": 14.696, "beta": 91.5}, "sites": [["C", "4c", 0.0477, 0, 0.0163], ["C", "4c", 0.0496, 0.7215, 0.1492], ["C", "4c", 0.0629, 0.7409, 0.048], ["C", "4c", 0.1005, 0.1275, 0.5506], ["C", "4c", 0.1512, 0.4748, 0.3232], ["C", "4c", 0.1711, 0.1879, 0.9528], ["C", "4c", 0.1634, 0.6907, 0.3701], ["C", "4c", 0.1858, 0.0783, 0.5987], ["C", "4c", 0.2129, 0.2484, 0.8649], ["C", "4c", 0.1992, 0.866, 0.6484], ["C", "4c", 0.2197, 0.3133, 0.3126], ["C", "4c", 0.245, 0.7408, 0.4084], ["H", "4c", -0.0139, 0.7899, 0.1684], ["H", "4c", 0.0516, -0.0053, 0.5685], ["H", "4c", 0.0601, 0.1343, 0.0691], ["H", "4c", 0.1087, 0.1235, 0.4768], ["H", "4c", 0.0761, 0.3064, 0.5672], ["H", "4c", 0.1005, 0.8199, 0.1869], ["H", "4c", 0.1281, 0.6779, 0.0309], ["H", "4c", 0.1092, 0.8145, 0.3763], ["H", "4c", 0.1456, 0.7407, 0.6557], ["H", "4c", 0.1644, 0.2656, 0.8096], ["H", "4c", 0.2505, 0.4135, 0.8739], ["H", "4c", 0.2091, 0.1471, 0.2752], ["H", "4c", 0.2448, 0.4069, 0.554], ["H", "4c", 0.2434, 0.6, 0.1518], ["O", "2a", 0, 0.5943, 0], ["O", "4c", 0.0159, 0.5572, 0.683], ["O", "4c", 0.0367, 0.1469, 0.2782], ["O", "4c", 0.0547, 0.4671, 0.1723], ["O", "4c", 0.0984, 0.0545, 0.9382], ["O", "4c", 0.1978, 0.2472, 0.0277], ["S", "4c", 0.0479, 0.403, 0.2771]], "relaxed_in": "r²SCAN+rVV10", "before_relaxation": {"source": "a measured one from the Crystallography Open Database", "space_group": "C2", "cell": {"a": 15.885, "b": 5.689, "c": 14.889, "beta": 93.36}, "sites": [["C", "4c", 0.046, 0, 0.017], ["C", "4c", 0.0521, 0.7269, 0.1473], ["C", "4c", 0.0614, 0.7477, 0.0481], ["C", "4c", 0.0987, 0.1181, 0.5575], ["C", "4c", 0.1561, 0.4766, 0.319], ["C", "4c", 0.1636, 0.1839, 0.9538], ["C", "4c", 0.1699, 0.68, 0.3684], ["C", "4c", 0.1847, 0.0696, 0.6032], ["C", "4c", 0.1986, 0.2491, 0.8674], ["C", "4c", 0.1995, 0.871, 0.6538], ["C", "4c", 0.2217, 0.3227, 0.3067], ["C", "4c", 0.2493, 0.7212, 0.4071], ["H", "4c", 0.001, 0.7671, 0.167], ["H", "4c", 0.0562, 0.0906, 0.5987], ["H", "4c", 0.057, 0.1101, 0.063], ["H", "4c", 0.0898, 0.0158, 0.5072], ["H", "4c", 0.0959, 0.2763, 0.5377], ["H", "4c", 0.096, 0.8091, 0.181], ["H", "4c", 0.116, 0.6991, 0.038], ["H", "4c", 0.127, 0.7791, 0.376], ["H", "4c", 0.159, 0.7741, 0.66], ["H", "4c", 0.1615, 0.1979, 0.819], ["H", "4c", 0.2049, 0.4151, 0.8645], ["H", "4c", 0.208, 0.2041, 0.273], ["H", "4c", 0.245, 0.3491, 0.561], ["H", "4c", 0.2479, 0.6766, 0.137], ["O", "2a", 0, 0.6072, 0], ["O", "4c", 0.0048, 0.5548, 0.6872], ["O", "4c", 0.0446, 0.1618, 0.2708], ["O", "4c", 0.0593, 0.4778, 0.1704], ["O", "4c", 0.0932, 0.0533, 0.9401], ["O", "4c", 0.1917, 0.2373, 0.0274], ["S", "4c", 0.0551, 0.4101, 0.2722]]}}, "measured": ["The calculation began from the structure of COD 2003951 (Shalaby et al., Acta Crystallographica C, 1995, doi:10.1107/S0108270195003519)."], "notes_on_the_results": {"notes": ["DFT reaches this structure both by itself and after a learned potential has taken the relaxation's first steps. No distortion of lower symmetry was looked for, except any that an order of spins or orbitals brings, so the crystal may be unstable against one.", "Its volume ends 7% smaller than in the measured structure from which it began. The calculation leaves out thermal and zero-point expansion.", "The strongest bonds, judged by their lengths, form separate C₂₄H₂₈O₁₁S₂ groups, and the shortest contact between those is H–H at 2.26 Å. Between atoms other than H it is C–O at 3.04 Å.", "No moments survive from a start with parallel spins.", "The band gap is indirect, from Γ to a point near k = (0.08, 0.43, 0.42). The least direct gap lies at a point near k = (0.17, 0.4, 0). Here k is in the reciprocal axes of the conventional cell."]}, "run_times": {"relaxation_and_ground_state": ["The learned potential PET-MAD, first guess at the structure, which DFT may not use (65 atoms): 44 s on 4 vCPUs (Intel Xeon).", "r²SCAN+rVV10 single point, 2 runs (65 atoms, 16 k-points, spin-polarised): 14 to 21 s each on 16 vCPUs (AMD EPYC).", "r²SCAN+rVV10 relaxation, 4 runs (65 atoms): from 16 s (12 k-points, 5 steps) to 58 s (16 k-points, 15 steps) on 16 vCPUs, summing to 2.4 min.", "r²SCAN+rVV10 single point with band energies, 2 runs (65 atoms, 16 k-points): 24 s (bands at 38 k-points) and 39 s (bands at 23 k-points) on 16 vCPUs.", "Together these used 67 vCPU-minutes."]}}